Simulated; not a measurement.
{"film": "amorphous In–Zn oxide (In:Zn = 2:1)", "defect": "an oxygen vacancy", "method": "Plane-wave PAW DFT in VASP 6.6.1, with the potentials In_d, Ga_d_GW, Zn, O and H, at 450 eV, in a periodic amorphous cell of about 72 metal atoms, made self-consistent at the one k-point (¼, ¼, ¼). Each run begins with a rough one in PBEsol, which in a charged cell gives a BRMIX warning, as it starts from neutral atoms. Every run is a single point at a structure that r²SCAN relaxed in our DFT code, in a cell that a learned potential had quenched. A defect's structure is a minimum from a search about one site. It needn't be the lowest there, nor its charge the stable one. The cell has one defect for about 100 O, and a uniform background cancels any charge. Its O are matched to the perfect film's by the least movement, which also names any vacant site, and a distance from the defect is from the nearest of that site and its H. r²SCAN and LAK are meta-GGAs, and HSE06 is a screened hybrid. A quadrupole coupling, as NMR sees it, is C_Q = eQV_zz/h, where V_zz is the largest principal value in size of the electric field gradient at the nucleus, with the atoms at rest and no spin. η is that tensor's asymmetry, from 0 to 1, and near 1 the sign of C_Q means little. Q is 2.85783 for ²H, −25.58 for ¹⁷O, 772 for ¹¹⁵In, 107 for ⁷¹Ga and 122 for ⁶⁷Zn, in mb (Pyykkö, Mol. Phys. 116, 1328, 2018), the last good to 8%. The cores are frozen, so their polarisation is left out. The atoms described are any H, any hydroxyl's O, the nearest metal to any H on metal and, where electrons are trapped, the nearby metal or pair of metals whose spheres gain most s electrons in r²SCAN. Beside an H, those must also match the metals that hold the electrons in our DFT code. If that leaves no O or no metal, the most changed one is added, which is that within 4 Å whose 1s level the defect moves most, up or down. In, Ga and Zn count as bonded to O within 2.65, 2.35 and 2.5 Å, and to H within 2.45, 2.2 and 2.25, and H to O within 1.3.", "film's_making": "The film is modelled by 8 cubic, periodic and stoichiometric cells of 168 atoms, with no surface and no hydrogen of their own. A learned potential cooled each from a melt, at 30 K/ps from 1,900 to 700 K, at no pressure. Most compositions were cooled more slowly, but those like this one then tend to crystallise. r²SCAN relaxed the cells to zero pressure, though a cube keeps a shear stress of about 1 GPa, and aged them: it put a vacancy (neutral, and +2) or a proton at each O, or a hydride beside each metal atom, relaxed, undid that and relaxed again, and kept any form that was over 0.04 eV lower with no O–O or metal–metal bond. A wider search can still find lower ones. A sputtered or ALD film isn't made so, and its structure may differ.", "known_errors": "Against PySCF's r²SCAN with all electrons in 11 small molecules, the gradients at In, Ga and Zn were on average 10 to 12% too small with the usual potentials, and 2 to 4% with semicore ones, which free the next s and p shells. With either they were about 4% too small at O, and 3% too large at H. In four cells of amorphous InGaZnO₄, semicore potentials raised In's by 10%, Ga's by 9% and Zn's by 4%. No value here is corrected for that. In five defects' cells with the usual potentials, a cutoff of 600 eV or four k-points moved an element's in r²SCAN by under 1% on average. No larger cell was tried, and no second code has repeated a film.", "lab_check": "Against seven measured couplings of Zn, Ga and O in crystalline oxides and hydroxides, r²SCAN's median miss was 20%, which misses our bar of 15%, LAK's 20% and HSE06's 18%. r²SCAN's were 20 to 26% too small at three Ga, 43% at the one Zn, and up to 17% too large at three O. With semicore potentials, which we tried afterwards, its median miss was 18%. We found none at In or H, or in a film.", "series": "Quadrupole couplings: oxygen vacancies in amorphous In–Zn oxide (In:Zn = 2:1)", "cell": {"name": "cell 5, site 150, from a later search", "atoms_with_no_defect": "In48 Zn24 O96", "side_Å": 12.98, "film's_density_g/cm³": 6.48}, "charge": "+2", "metals_about_the_vacant_site_in_the_perfect_film": "In3Zn", "atoms_within_4_Å_of_the_defect_or_described_below,_by_their_numbers_in_this_cell,_xyz_in_Å": "the vacant site: 0.00 0.00 0.00; O 83: -1.31 0.76 -1.21; O 88: 0.34 0.86 1.77; In 26: 0.21 2.02 0.00; Zn 60: 2.25 -0.70 -0.51; O 138: 2.16 1.23 -0.21; In 29: -0.51 -0.78 -2.35; In 17: -1.39 -0.06 2.14; O 72: -1.81 -1.92 -0.98; O 112: 1.49 -1.38 -2.09; Zn 55: -3.02 -0.42 -0.81; O 122: 2.75 -1.28 1.31; O 76: -3.17 0.23 1.06; In 0: 2.48 0.90 2.10; O 134: -1.76 2.88 0.36; O 91: -1.49 -2.04 2.54; O 95: 0.12 3.17 -1.91; O 154: 0.59 0.63 -3.66; Zn 63: 1.99 -3.12 0.91; In 42: -1.90 -3.21 0.84; In 35: -2.05 2.70 -1.81; O 145: 0.21 -3.79 0.75", "nuclei": [{"nucleus": "¹⁷O of atom 88", "is": "the most changed O within 4 Å", "neighbours_(and_how_many_O_each_metal_has)": "In at 2.00 Å (4 O), In at 2.12 Å (6 O), In at 2.16 Å (6 O)", "from_the_defect_Å": 2.0, "in_the_perfect_film": "In at 2.07 Å (5 O), In at 2.14 Å (6 O), In at 2.20 Å (6 O)", "moved_from_there_Å": 0.69, "in_the_perfect_film_in_r²SCAN": {"C_Q_MHz": -3.25, "η": 0.97}, "C_Q_MHz": {"r²SCAN": 5.38, "LAK": 4.9, "HSE06": 5.72}, "η": {"r²SCAN": 0.85, "LAK": 0.86, "HSE06": 0.85}}, {"nucleus": "¹¹⁵In of atom 29", "is": "the most changed metal within 4 Å", "neighbours": "O at 2.08, 2.10, 2.21, 2.22, 2.30 and 2.33 Å; nearest metal Zn at 2.97 Å", "from_the_defect_Å": 2.53, "in_the_perfect_film": "O at 2.10, 2.10, 2.16, 2.17, 2.27 and 2.28 Å; nearest metal Zn at 3.00 Å", "moved_from_there_Å": 0.43, "in_the_perfect_film_in_r²SCAN": {"C_Q_MHz": 156, "η": 0.85}, "C_Q_MHz": {"r²SCAN": 178, "LAK": 176, "HSE06": -186}, "η": {"r²SCAN": 0.99, "LAK": 0.99, "HSE06": 1.0}}], "other_atoms_within_4_Å": {"columns": "the atom (and its neighbours), its distance from the defect in Å, C_Q in MHz in the perfect film in r²SCAN, the same here in r²SCAN, LAK and HSE06, and η here in r²SCAN", "rows": ["O 83 (In3Zn, was In2Zn2) 1.94 2.30 2.87 2.71 3.03 0.23", "In 26 (6 O) 2.03 -147 -107 -106 -114 0.77", "Zn 60 (4 O, was 5 O) 2.41 -14.4 -21.1 -21.4 -22.2 0.87", "O 138 (In3Zn, was In4Zn) 2.49 2.53 -1.80 -1.62 -2.00 0.56", "In 17 (4 O, was 5 O) 2.56 -253 246 243 260 0.81", "O 72 (In3Zn) 2.82 1.60 -1.75 -1.64 -1.89 0.87", "O 112 (In2Zn2) 2.91 -2.11 1.94 -1.90 2.01 0.94", "Zn 55 (4 O) 3.16 -13.6 20.2 20.8 20.6 0.14", "O 122 (In3Zn2) 3.30 2.69 -2.35 -2.23 -2.41 0.84", "O 76 (In2Zn2) 3.35 2.62 2.51 2.36 2.67 0.09", "In 0 (6 O) 3.37 -157 -135 -133 -143 0.50", "O 134 (In4) 3.39 -1.82 1.86 1.68 2.01 0.93", "O 91 (In3) 3.58 5.27 5.57 5.03 5.91 0.30", "O 95 (In3Zn) 3.70 1.81 -1.90 -1.75 -2.10 0.96", "O 154 (In4) 3.76 1.57 2.41 2.20 2.61 0.00", "Zn 63 (4 O) 3.81 -20.6 -20.8 -21.1 -21.8 0.58", "In 42 (6 O) 3.82 -200 -182 -181 -188 0.72", "In 35 (6 O) 3.84 201 177 176 186 0.21", "O 145 (In2Zn) 3.87 5.04 4.92 4.51 5.23 0.18"]}, "run_times": ["r²SCAN ground state, with core levels and field gradients, in VASP, 2 runs (167 to 168 atoms): 740 to 785 s each on 16 vCPUs (AMD EPYC, Intel Xeon).", "LAK ground state, with core levels and field gradients, in VASP (167 atoms): 981 s on 16 vCPUs (AMD EPYC).", "HSE06 ground state, with core levels and field gradients, in VASP (167 atoms): 2,868 s on 16 vCPUs (AMD EPYC)."]}